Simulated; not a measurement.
{"material": "amorphous Nb₄₉La₃₈Ti₁₃ oxide", "family": "optical oxide films and glasses", "design": {"base": "Nb", "second": "Ti", "second_percent": 13, "third": "La", "third_percent": 38, "fourth": null, "fourth_percent": 0}, "nominal_atomic_percent": {"La": 12.44, "Nb": 16.04, "O": 67.27, "Ti": 4.26}, "method": "One cell of this glass, which learned potentials quenched from the melt and DFT then relaxed. One cell's values scatter about the glass's. Springs kept the hot anions from pairing. So fast a quench leaves more disorder than a real glass has, and the composition may really crystallise or unmix. VASP then calculated the cells in r²SCAN+rVV10 at one k-point, without spin. A cell counts as relaxed if no force is over 0.15 eV/Å. A learned potential proposes how the ions follow a strain or a field, and directions in which it slides are pinned. That can leave one cell's modulus a fifth too high. The moduli are Voigt's averages, an upper bound. Neighbours are counted within 1.32 times the cation's usual distance to its three nearest anions, and their means are over the cations. The mean bond length averages each kind of bond's median. The formation energy is from the elements' crystals and molecules, whose runs had their own cutoff and k-meshes, with no correction. The electrons' responses are plain r²SCAN's. The spectrum is of independent electrons on a finer mesh, with the empty bands raised by HSE06's shift. Tauc's line is fitted where α is 30,000 to 200,000 per cm, and no gap is given where it ends well below the cells' lowest transitions. The index is at 633 nm, from ε∞ in a finite field, with that spectrum's dispersion.", "check_against_measurements": {"summary": "Against measurements on dense films and bulk glasses of oxides and oxynitrides, this method's mean error, and its root-mean-square error in a change, were: density 1% low and 5% (45 cases); Young's modulus 18% low and 21% (29 cases); index 1% high and 3% (34 cases); dielectric constant κ 3% low and 37% (76 cases); Tauc gap 13% low and 23% (31 cases, and 1 with no value). Over amorphous materials of all sorts, they were 1% high and 2% for 50 bond lengths, and 1% high and 13% for 53 coordination numbers. No formation energy or thermal conductivity was compared.", "properties": {"density": {"bar": "met", "least_change_taken_as_resolved": "12%"}, "Young's modulus": {"bar": "missed, with an error in a change of 21% (23% among films), against a bar of 11% and 64% for predicting no change", "least_change_taken_as_resolved": "26%"}, "refractive index": {"bar": "missed, with an error in a change of 4.1% among films, against a bar of 3.5% and 19% for predicting no change", "least_change_taken_as_resolved": "7%"}, "dielectric constant κ": {"bar": "missed, with an error in a change of 37% (45% among films), against a bar of 15% and 90% for predicting no change", "least_change_taken_as_resolved": "57%"}, "Tauc gap": {"bar": "missed, with an error in a change of 23%, against a bar of 9% and 39% for predicting no change", "least_change_taken_as_resolved": "26%"}, "mean bond length": {"bar": "missed, with an error in a change of 2.7% among films, against a bar of 2% and 22% for predicting no change", "least_change_taken_as_resolved": "4%"}, "mean coordination number": {"bar": "missed, with an error in a change of 13% (15% among films), against a bar of 10% and 69% for predicting no change", "least_change_taken_as_resolved": "17%"}}}, "known_limit": "In the comparison with measurements, five of nine films with much La or Zr had a calculated κ of 1.6 to 1.8 times the measured one, though two of LaLuO₃ had a third too little. So a rise in κ that comes from adding either may not be real.", "atoms_in_the_cell": {"La": 12, "Nb": 16, "O": 66, "Ti": 4}, "density_g_per_cm3": 5.179, "youngs_modulus_gpa": 77.391, "mean_coordination": 6.25, "mean_bond_length_angstrom": 2.206, "formation_energy_ev_per_atom": -3.289, "bulk_modulus_gpa": 64.121, "shear_modulus_gpa": 29.792, "failures": [], "structure_from_the_learned_potential": {"cubic_cell_side_angstrom": 11.289, "positions_angstrom": {"La": [[10.61, 0.315, 0.633], [5.328, 8.562, 8.301], [9.964, 2.165, 8.254], [4.003, 7.688, 1.751], [0.029, 4.461, 1.547], [1.814, 4.853, 7.237], [11.158, 11.032, 5.178], [4.258, 10.241, 4.691], [10.25, 7.835, 10.589], [7.823, 5.452, 7.299], [4.566, 3.233, 1.33], [8.373, 6.583, 3.409]], "Nb": [[8.674, 2.472, 2.776], [1.887, 2.163, 10.328], [6.485, 6.277, 11.186], [2.105, 10.93, 2.183], [2.283, 1.076, 7.272], [10.53, 7.489, 6.587], [5.031, 6.387, 5.608], [2.423, 9.678, 9.995], [0.476, 7.939, 2.763], [7.447, 10.175, 2.132], [7.997, 3.284, 10.82], [4.579, 2.816, 5.549], [10.254, 3.901, 5.277], [8.324, 9.858, 7.176], [2.412, 5.907, 10.769], [2.659, 5.024, 3.784]], "O": [[7.314, 2.853, 1.582], [8.706, 3.58, 6.221], [0.499, 6.024, 11.017], [8.764, 1.513, 10.714], [11.092, 3.868, 6.981], [10.963, 8.506, 4.337], [3.202, 0.526, 3.266], [2.378, 0.302, 9.166], [4.148, 6.406, 3.725], [2.414, 10.972, 6.02], [0.969, 7.032, 6.568], [4.323, 1.324, 7.571], [3.909, 5.546, 0.65], [3.04, 8.855, 8.523], [9.223, 4.349, 0.273], [3.522, 5.101, 5.719], [8.632, 0.337, 2.291], [1.949, 2.768, 8.542], [5.432, 9.576, 2.08], [0.408, 1.006, 7.086], [5.026, 0.953, 1.253], [2.356, 3.843, 2.424], [5.593, 6.356, 7.448], [10.451, 6.681, 2.205], [10.036, 6.869, 8.257], [9.666, 6.063, 5.511], [0.247, 9.065, 1.344], [10.332, 9.403, 6.868], [1.816, 6.482, 2.594], [6.284, 4.342, 10.911], [10.3, 2.344, 1.81], [2.927, 5.703, 9.075], [4.711, 8.214, 5.814], [1.753, 0.875, 0.644], [0.978, 4.77, 4.617], [1.89, 3.831, 11.177], [8.099, 8.082, 6.676], [9.256, 4.275, 3.364], [5.308, 1.122, 5.118], [5.77, 3.75, 6.481], [8.046, 6.753, 10.399], [3.953, 2.201, 10.44], [4.691, 10.559, 9.925], [6.564, 10.536, 6.61], [2.561, 7.772, 11.005], [6.568, 1.213, 9.555], [0.631, 9.534, 9.975], [7.413, 9.535, 8.914], [8.43, 8.694, 2.243], [7.666, 1.951, 4.278], [3.185, 10.009, 0.647], [2.404, 9.183, 3.116], [8.841, 11.218, 5.734], [9.269, 10.066, 10.839], [4.412, 3.619, 3.835], [5.337, 7.578, 10.57], [8.314, 3.764, 9.035], [6.548, 6.525, 1.718], [6.767, 10.44, 3.96], [10.485, 2.215, 4.611], [6.896, 10.498, 0.294], [0.428, 11.251, 2.892], [0.036, 1.849, 10.179], [9.003, 0.055, 8.402], [6.738, 6.032, 5.01], [2.688, 2.582, 6.045]], "Ti": [[7.137, 0.427, 5.16], [4.833, 1.063, 9.287], [7.999, 11.042, 9.963], [5.014, 10.69, 0.554]]}}, "structure_relaxed_by_dft": {"cubic_cell_side_angstrom": 11.216, "positions_angstrom": {"La": [[10.551, 0.302, 0.521], [5.218, 8.522, 8.264], [9.655, 2.035, 8.056], [3.978, 7.64, 1.755], [0.09, 4.441, 1.529], [1.731, 4.848, 7.202], [11.039, 11.01, 5.11], [4.263, 10.16, 4.654], [10.165, 7.72, 10.581], [7.838, 5.474, 7.315], [4.571, 3.23, 1.311], [8.357, 6.523, 3.382]], "Nb": [[8.694, 2.433, 2.759], [1.874, 2.146, 10.217], [6.383, 6.244, 11.087], [2.033, 10.832, 2.183], [2.226, 1.1, 7.179], [10.501, 7.483, 6.495], [5.016, 6.31, 5.628], [2.355, 9.642, 9.974], [0.488, 7.889, 2.743], [7.452, 10.118, 2.098], [8.005, 3.32, 10.788], [4.545, 2.807, 5.568], [10.187, 3.88, 5.237], [8.276, 9.79, 7.182], [2.439, 5.859, 10.646], [2.66, 4.953, 3.798]], "O": [[7.323, 2.841, 1.559], [8.624, 3.542, 6.178], [0.52, 5.902, 10.82], [8.653, 1.49, 10.611], [11.011, 3.732, 6.932], [10.786, 8.38, 4.285], [3.117, 0.504, 3.279], [2.353, 0.335, 9.056], [4.108, 6.348, 3.733], [2.386, 10.898, 5.965], [1.022, 7.047, 6.435], [4.278, 1.38, 7.457], [3.972, 5.536, 0.598], [2.905, 8.805, 8.49], [9.191, 4.448, 0.287], [3.5, 5.034, 5.735], [8.65, 0.347, 2.286], [2.043, 2.808, 8.463], [5.399, 9.538, 2.147], [0.36, 1.051, 7.004], [4.986, 0.968, 1.365], [2.367, 3.78, 2.434], [5.614, 6.34, 7.461], [10.398, 6.679, 2.038], [10.066, 6.858, 8.195], [9.639, 5.98, 5.491], [0.321, 9.06, 1.346], [10.284, 9.393, 6.744], [1.795, 6.403, 2.577], [6.257, 4.289, 10.826], [10.277, 2.343, 1.71], [2.978, 5.743, 8.949], [4.635, 8.13, 5.811], [1.759, 0.799, 0.56], [0.935, 4.717, 4.595], [1.987, 3.798, 11.121], [8.132, 8.023, 6.595], [9.249, 4.265, 3.317], [5.283, 1.109, 5.095], [5.741, 3.774, 6.474], [7.925, 6.7, 10.228], [4.002, 2.148, 10.356], [4.557, 10.483, 9.897], [6.502, 10.387, 6.578], [2.481, 7.723, 10.946], [6.558, 1.007, 9.289], [0.549, 9.578, 9.954], [7.341, 9.402, 8.882], [8.374, 8.608, 2.281], [7.61, 1.946, 4.226], [3.149, 9.877, 0.715], [2.34, 9.092, 3.159], [8.767, 0.175, 5.98], [9.08, 9.889, 11.017], [4.416, 3.595, 3.84], [5.253, 7.604, 10.539], [8.293, 3.763, 8.982], [6.524, 6.493, 1.686], [6.865, 10.404, 3.952], [10.338, 2.182, 4.488], [6.759, 10.469, 0.298], [0.353, 0.005, 2.836], [0.033, 1.919, 10.01], [9.129, 11.027, 8.544], [6.707, 6.019, 4.973], [2.619, 2.587, 5.935]], "Ti": [[7.088, 0.481, 5.176], [4.793, 1.019, 9.164], [7.908, 10.883, 9.958], [4.92, 10.649, 0.622]]}}, "run_times": ["melt and quench on the learned potential PET-MAD-S 1.6 (with VASP's single points, to correct its pressure), 6 runs (98 to 100 atoms): 6,150 to 9,829 s each on 4 vCPUs (AMD EPYC, Intel Xeon).", "r²SCAN+rVV10 relaxation in VASP, 6 runs (98 to 100 atoms): 674 to 4,154 s each on 16 vCPUs (AMD EPYC, Intel Xeon).", "r²SCAN response to a field in VASP, 4 runs (98 to 100 atoms): 2,771 to 4,684 s each on 16 vCPUs (AMD EPYC, Intel Xeon).", "r²SCAN response to a field in VASP (again, by damped steps, as the Born charges had missed their sum rule), 2 runs (98 atoms): 2,979 to 3,282 s each on 16 vCPUs (Intel Xeon).", "r²SCAN+rVV10 force constants in VASP, 4 runs (98 to 100 atoms): 829 to 1,884 s each on 16 vCPUs (AMD EPYC, Intel Xeon).", "r²SCAN+rVV10 elastic constants in VASP, 6 runs (98 to 100 atoms): 1,472 to 3,084 s each on 16 vCPUs (AMD EPYC, Intel Xeon).", "HSE06 levels in VASP, 4 runs (98 to 100 atoms): 333 to 671 s each on 16 vCPUs (AMD EPYC, Intel Xeon).", "r²SCAN optical spectrum in VASP, 4 runs (98 to 100 atoms): 909 to 1,885 s each on 16 vCPUs (AMD EPYC, Intel Xeon)."]}